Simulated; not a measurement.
{"subject": "Segregation of Ru in place of Si to the (011) twin boundary of NiSi (MnP type)", "series": ["Guests in place of Si at the (011) twin boundary of NiSi (MnP type), in which the guest changes", "Ru in place of Si at the grain boundaries of NiSi (MnP type), in which the boundary changes"], "method": "Plane-wave PAW r²SCAN, at a cutoff of 480 eV, with no spin–orbit coupling, zero-point energy or entropy. The periodic cell has 160 sites and one guest for every 0.66 nm² of the boundary, 8.3 Å from its images. Its size is fixed, and its second boundary, whose atoms are held, is 14.4 Å away. The learned potential PET-MAD proposed forms at the boundary from 24 starts. r²SCAN relaxed 11 of those forms, mostly the likeliest to be lowest. The perfect crystal, in a cell of 96 sites, was searched likewise. Throughout, the perfect crystal included, the guest replaces one Si atom. It may prefer another sort of site, which isn't compared here. A guest beside a vacancy wasn't tried, and a large one may lie lower there. Relaxations ran to 0.015 eV/Å, looser than the program's default, on 6 k-points with a Gaussian smearing of 0.25 eV. Each energy is a single point on 31 k-points, at a smearing of 0.15 eV, with a search for lower electronic states, extrapolated to no smearing. In those the program solves a few k-points and interpolates to the rest, which isn't its default, and the search's trials take a coarser mesh. The other cells' meshes are about as dense. The other methods are such single points on r²SCAN's lowest structures, scaled to their own volume of NiSi: PBEsol (360 eV, lengths × 0.9978) and RPBE (360 eV, lengths × 1.0162). Neighbours are an element's atoms up to 1.25 times as far as its nearest. A segregation energy is a form's energy less that of the guest's lowest form in the perfect crystal, so a negative one means that the boundary binds it. Whether the guest would dissolve or precipitate isn't tested.", "known_errors": "In our tests on 6 cases in conducting compounds, twice the area moved the lowest segregation energy by 0.03 eV on average (3% of the mean size, and at most 0.05 eV), and the change in the work of separation by 0.02 eV on average (2% of the mean size, and at most 0.03 eV). Harder searches on other potentials found a form over 0.05 eV lower, in the bulk or at the boundary, in 1 of 20 random cases, and on the faces in 1 of 20. The wider cells were of NiAl, RuAl and TiN, the searches were in those, ZrN and TaN, and neither had a silicide or an antisite.", "lab_check": "Too few measurements could be compared to pass or fail our segregation energies in conducting compounds. Against the only one, a loosely measured free energy in NiAl, r²SCAN bound the guest too strongly, by 438% of the measured size.", "clean_boundary": {"method": "r²SCAN", "crystal": "MnP type", "disorientation_deg": 62.13, "energy_J_m2": 0.279, "excess_volume_A": 0.04, "work_of_separation_J_m2": 3.16, "roomiest_hole_radius_A": 1.95, "roomiest_hole_radius_in_the_bulk_A": 1.93, "repeat_in_coincidence_cells": 1, "found_by": "A search of 854 trials on interatomic potentials, ranked by the learned PET-MAD, varied the grains' slide, the boundary's number of atoms and its repeat, at the crystal's composition. r²SCAN relaxed the lowest candidates, and this is the lowest of those that ended soundly, or the simplest that ties with it."}, "in_the_perfect_crystal": [{"form": "in place of Si", "r²SCAN": {"site_without_the_guest": {"neighbours": "6 Ni at a mean 2.34 Å and 4 Si at a mean 2.91 Å", "Voronoi_volume_A3": 12.3}, "guest_off_that_site_A": 0.47, "guest_to_neighbours_A": {"Ni": [2.41, 2.41, 2.61, 2.61, 2.65, 2.72, 2.93], "Si": [2.5, 2.5, 2.57, 2.96, 3.0, 3.01]}, "guest_Voronoi_volume_A3": 13.1, "largest_move_of_the_host_A": 0.4, "guest_Bader_charge_e": -0.28}}], "at_the_boundary": [{"form": "in place of Si, 1.3 Å from the plane", "such_places_per_nm2": 12.05, "r²SCAN": {"site_without_the_guest": {"neighbours": "6 Ni at a mean 2.34 Å and 3 Si at a mean 2.78 Å", "Voronoi_volume_A3": 12.4}, "guest_off_that_site_A": 0.63, "guest_to_neighbours_A": {"Ni": [2.44, 2.51, 2.57, 2.64, 2.79, 2.91, 2.96], "Si": [2.46, 2.48, 2.57, 2.63, 2.91, 3.0]}, "guest_Voronoi_volume_A3": 13.2, "largest_move_of_the_host_A": 0.68, "guest_Bader_charge_e": -0.36, "segregation_energy_eV": -0.2}}, {"form": "in place of Si, 1.3 Å from the plane", "such_places_per_nm2": 12.05, "r²SCAN": {"site_without_the_guest": {"neighbours": "6 Ni at a mean 2.33 Å and 3 Si at a mean 2.82 Å", "Voronoi_volume_A3": 12.2}, "guest_off_that_site_A": 0.99, "guest_to_neighbours_A": {"Si": [2.29, 2.42, 2.43, 2.76], "Ni": [2.38, 2.49, 2.52, 2.65, 2.66, 2.91]}, "guest_Voronoi_volume_A3": 13.1, "largest_move_of_the_host_A": 0.65, "guest_Bader_charge_e": -0.62, "segregation_energy_eV": -0.1}}], "lowest_form": {"segregation_energy_eV": {"r²SCAN": -0.2, "PBEsol": -0.15, "RPBE": -0.16}, "agreement": "The methods agree on the sign. In r²SCAN, PBEsol and RPBE the boundary binds the guest. They span 0.05 eV, or 25% of the largest."}, "cohesion": {"method": "The cell is parted at the weakest cut that was found for the clean boundary (others may be as weak) by 13 Å of vacuum, with a dipole correction, and relaxed. The change in the work of separation is the guest's energy on the faces less that in its lowest form at the boundary (Rice and Wang's measure), so a positive one strengthens it and a negative one embrittles it. This is ideal brittle parting, with no plasticity, and it matters only as far as the guest gathers there. r²SCAN relaxed 6 of the potential's forms on the faces.", "lab_check": "Too few measurements could be compared to pass or fail our changes to cohesion in conducting compounds. r²SCAN had the right sign for 0 of 2 guests that mechanical tests find to strengthen NiAl's boundaries, or for 2 of 2 with the guest left where the cut finds it. No other compound was checked.", "doubts": ["Some of these results are doubtful; see the notes after them."], "with_the_guest_in_its_lowest_form_on_or_just_under_either_face": {"form": "in place of Si, 2.1 Å beneath the outermost plane of a face that ends in Si", "r²SCAN": {"site_without_the_guest": {"neighbours": "6 Ni at a mean 2.33 Å and 2 Si at a mean 2.55 Å", "Voronoi_volume_A3": 12.2}, "guest_off_that_site_A": 1.23, "guest_to_neighbours_A": {"Si": [2.29, 2.42, 2.42, 2.53], "Ni": [2.48, 2.52, 2.6, 2.67, 2.67, 2.82, 2.89, 2.99]}, "guest_Voronoi_volume_A3": 12.2, "largest_move_of_the_host_A": 0.86, "guest_Bader_charge_e": -0.76, "change_in_work_function_eV": -0.07, "segregation_energy_eV": -0.57}, "change_in_work_of_separation_eV_per_guest": {"r²SCAN": -0.37, "PBEsol": -0.37, "RPBE": -0.43}, "at_this_coverage": {"r²SCAN": {"J_m2": -0.09, "percent_of_the_clean_work": -2.8}}, "agreement": "The methods agree on the sign. In r²SCAN, PBEsol and RPBE it lowers the work of separation of the boundary. They span 0.06 eV, or 14% of the largest."}, "with_the_guest_left_where_that_cut_finds_it": "That cut misses the guest, which stays 1.9 Å under a face.", "notes_on_the_results": {"doubts": ["A form that counts on the faces moves three or more of the host's atoms by over 0.6 Å in this narrow cell, so its energy may depend on the coverage. "]}}, "structure": {"about": "The lowest form at the boundary, relaxed in r²SCAN, in Å, from the guest outwards. The boundary is normal to z.", "cell": [[5.111, 6.496, 0.0], [-5.111, 6.496, 0.0], [0.0, 0.0, 28.746]], "atoms": "Ru 0.00 0.00 0.00; Ni -0.79 -0.44 -2.27; Si -2.18 0.89 -0.70; Si -1.41 -0.63 1.94; Ni -0.63 1.46 1.94; Ni 1.96 0.73 1.49; Si 0.78 2.43 0.37; Si -1.53 -2.01 -0.73; Ni 1.92 -0.97 -1.54; Ni -0.57 2.22 -1.59; Si 1.01 0.92 -2.57; Ni 1.90 -1.87 1.17; Ni -0.62 -2.64 1.21; Si 2.79 0.94 -0.59; Si 0.32 -2.35 -2.54; Ni -3.18 0.70 1.35; Si 0.42 -1.99 3.10; Ni -3.33 -0.93 -1.54; Si 1.04 1.34 3.42; Ni 1.94 2.90 -1.70; Ni -3.18 -1.98 1.04; Si 1.10 -3.89 0.32; Ni -0.59 -0.09 4.19; Ni -0.63 3.99 1.33; Si 3.63 -0.57 2.24; Si -2.37 2.80 2.28; Ni -0.64 -4.12 -1.32; Si -2.44 -0.59 -3.69; Ni 2.00 -0.64 3.97; Si 2.81 2.73 2.21; Ni 1.99 -3.64 -1.80; Si -1.58 4.21 -0.69; Ni -0.64 0.71 -4.45; Si 2.84 -0.62 -3.57; Si -1.57 2.62 -3.60; Ni 4.41 -0.36 -1.79; Ni -0.69 2.64 4.06; Si 0.25 4.17 -2.60; Si -4.18 1.00 -2.55; Ni -0.70 -1.94 -4.56; Ni -3.09 -0.63 3.92; Ni 1.94 1.28 -4.67; Ni -0.63 -5.17 1.23; Ni 1.86 -2.57 -4.35; Si -1.61 -3.88 -3.45; Si 0.42 4.50 3.21; Si 0.99 -0.66 -5.43; Ni -0.68 -3.87 3.96; Si -1.52 -1.97 5.09; Si -2.24 1.21 5.10; Ni 1.94 3.19 4.39; Ni 1.86 -3.34 4.38; Ni -3.22 1.31 -4.70; Si 0.27 5.91 0.30; Si 2.91 1.24 5.15; Si 0.26 2.58 -5.48; Si 0.99 -0.42 6.03; Ni 1.84 3.92 -4.37; Si 0.90 -5.24 3.24; Ni 4.48 0.71 -4.34; Ni 4.53 -0.12 4.37; Ni -0.70 4.52 -4.70; Si 0.21 -3.86 -5.42; Si -1.60 1.03 -6.46; Si 0.29 2.85 6.10; Si -4.17 -0.65 -5.49; Ni -0.66 0.89 6.86; Si -1.57 4.47 5.13; Si 0.26 -3.66 6.07; Si -2.27 -2.23 -6.40; Ni -0.62 -0.92 -7.17; Si -4.07 -0.43 6.04; Si 2.81 -2.24 -6.43; Si 3.54 1.01 -6.42; Ni -0.59 -1.78 7.19; Ni 1.95 -2.36 6.86; Ni 1.89 1.46 7.21; Ni 1.93 -0.34 -7.52; Ni 1.87 2.33 -7.19; Ni -3.13 -2.36 6.87; Ni -3.22 1.47 7.18; Ni -0.69 2.91 -7.56; Ni -3.19 -0.34 -7.54; Si -2.27 -0.48 7.97; Ni -0.70 -3.59 -7.53; Si 0.26 0.97 -8.32; Si 2.83 -0.49 7.97; Ni 1.83 -4.17 -7.20; Si -1.55 2.78 7.97; Ni -0.59 4.73 7.20; Si 0.97 -2.28 -8.32; Ni -0.65 -5.62 6.88; Si -1.53 -3.73 7.98; Si 0.28 1.12 8.94; Ni -0.63 5.56 -7.21; Si 1.00 -2.13 8.94; Si 1.00 4.21 -8.33; Si -1.58 -0.66 -9.27; Ni -0.68 -0.83 9.71; Si -2.29 2.59 -9.28; Si 3.52 -0.66 -9.28; Si 1.01 4.37 8.94; Si 0.24 -5.54 -8.33; Si 2.84 2.59 -9.28; Ni 1.96 2.42 9.71; Ni 1.88 -0.25 10.05; Ni 1.86 0.67 -10.04; Ni -0.62 -2.58 -10.05; Si 0.29 -5.38 8.95; Ni -3.15 2.42 9.71; Ni -0.60 3.00 10.06; Ni -0.71 1.22 -10.42; Ni -3.22 -0.25 10.05; Ni -3.24 0.66 -10.04; Ni -0.60 -3.50 10.06; Ni 4.44 -0.83 9.71; Ni -0.62 3.91 -10.05; Ni 1.96 -2.03 -10.43; Si -1.55 1.05 10.85; Ni -3.15 -2.03 -10.43; Si 0.34 -0.70 -11.15; Si -2.28 -2.20 10.85; Si 2.83 -2.20 10.85; Si 3.56 1.04 10.85; Si 0.92 2.55 -11.15; Ni -0.71 -5.28 -10.43; Si 0.29 -0.63 11.80; Si 0.92 -3.94 -11.15; Si 0.98 2.62 11.79; Si -2.33 1.02 -12.16; Si 0.98 -3.88 11.79; Si -1.53 -2.23 -12.16; Si 2.78 1.02 -12.16; Si 0.34 5.80 -11.15; Ni 1.95 0.69 12.57; Ni -0.68 -2.56 12.57; Ni -3.16 0.69 12.57; Si -1.53 4.27 -12.16; Ni -0.58 1.23 12.96; Ni -0.65 -0.26 -13.11; Si 0.29 5.86 11.79; Ni -0.68 3.93 12.57; Ni 1.85 -2.02 12.95; Ni 1.91 -0.90 -13.11; Ni -0.65 2.35 -13.11; Ni -3.26 -2.02 12.95; Ni -3.20 -0.90 -13.11; Ni 1.91 2.99 -13.11; Ni 1.91 -3.50 -13.11; Ni -0.65 -4.15 -13.11; Si -1.64 -0.70 13.68; Ni 4.46 -0.26 -13.11; Ni -0.58 -5.27 12.95; Si -2.22 2.55 13.68; Si 3.48 -0.70 13.68; Si 1.03 1.02 -14.06; Si 2.89 2.55 13.68; Si 0.23 -2.23 -14.06; Si -4.08 1.02 -14.06; Si 0.23 4.27 -14.06"}, "run_times": ["relaxations with the learned potential PET-MAD, which propose the guest's sites, 3 runs (96 to 160 atoms): 73 to 264 s each on 16 vCPUs (AMD EPYC).", "r²SCAN relaxation, 25 runs (96 to 160 atoms): 98 to 1,255 s each on 8 vCPUs (AMD EPYC, AMD EPYC 9755, Intel Xeon).", "r²SCAN single point, with a search for lower electronic states, in the DFT code, 2 runs (96 atoms): 336 to 483 s each on 8 vCPUs (AMD EPYC).", "PBEsol stresses of the perfect crystal, for its lattice, in the DFT code (8 atoms): 54 s on 16 vCPUs (AMD EPYC).", "PBEsol single point, with a search for lower electronic states, in the DFT code, 2 runs (96 atoms): 165 to 283 s each on 8 vCPUs (AMD EPYC).", "RPBE stresses of the perfect crystal, for its lattice, in the DFT code (8 atoms): 49 s on 16 vCPUs (AMD EPYC).", "RPBE single point, with a search for lower electronic states, in the DFT code, 2 runs (96 atoms): 156 to 209 s each on 8 vCPUs (AMD EPYC).", "r²SCAN single point, with a search for lower electronic states, in the DFT code, 2 runs (160 atoms): 39 to 70 s each on one H200.", "r²SCAN single point, with a search for lower electronic states, in the DFT code, 4 runs (160 atoms): 46 to 106 s each on one H100.", "PBEsol single point, with a search for lower electronic states, in the DFT code (160 atoms): 363 s on 16 vCPUs (Intel Xeon 6975P-C).", "PBEsol single point, with a search for lower electronic states, in the DFT code, 2 runs (160 atoms): 21 to 27 s each on one H200.", "RPBE single point, with a search for lower electronic states, in the DFT code (160 atoms): 353 s on 16 vCPUs (AMD EPYC).", "RPBE single point, with a search for lower electronic states, in the DFT code, 2 runs (160 atoms): 23 to 34 s each on one H200.", "r²SCAN relaxation (160 atoms): 13 s on one H200.", "r²SCAN relaxation, 12 runs (160 atoms): 14 to 30 s each on one H100.", "PBEsol single point, with a search for lower electronic states, in the DFT code, 2 runs (160 atoms): 27 to 47 s each on one H100.", "RPBE single point, with a search for lower electronic states, in the DFT code, 2 runs (160 atoms): 35 to 36 s each on one H100."]}